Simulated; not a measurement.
{"material": "amorphous SiO₂/largely crystalline HfO₂ with an oxide layer of 75% Zr and 25% Ca", "family": "dipole layers between amorphous silica and largely crystalline hafnia", "design": {"dopant": "Zr", "codopant": "Ca", "share": 25}, "added_cations_1e14_per_cm2": {"Ca": 1.81, "Zr": 5.44}, "method": "Learned potentials made this structure. NEP89 quenched the two films, and PET-MAD relaxed them, and then, with every mass set to 25 u, melted the middle of the stack at 5000 K, held it at 3200 K for 4.5 ps, cooled it to 1400 K in 9 ps and then to 100 K, and relaxed it. r²SCAN at 500 eV (PAW, Γ point, dipole correction) then relaxed it for up to 12 steps, towards 0.12 eV/Å. Atoms tagged 0 stayed where the potentials put them, and those tagged 2 moved as one body. The undoped stacks' and crystalline oxides' values were calculated beforehand in the DFT code, with the same PAW files. A threshold shift is the vacuum step of a blank, which is the same stack with a layer of HfO₂, less this stack's.", "check_against_measurements": "This method missed its check: for six elements, differences between mean shifts were 0.32 V off, where 0.25 was allowed and predicting no change gives 0.44. That supports a large change's direction, and not its size. The other quantities are unchecked. No measured shift was compared for Ca. No measured shift was compared for Zr.", "limits": "There is no silicon channel, gate metal or fixed charge, and the layer was put at the interface by hand. The potentials have no explicit long-range electrostatics. PET-MAD's energies favour large dipoles more than r²SCAN's do, so it probably exaggerates differences between layers. The slab's free faces can set its gap. The melt's height is fixed by an assumed volume for each oxide, which the added thickness mostly repeats.", "note": "This is one small glass. Its step scatters from glass to glass by 0.6 to 1.2 V, depending on the layer, so only the mean of many is a prediction. A state's shares are as the DFT code divides it among the atoms, and another division would give other shares.", "zero_of_the_shifts": "The blank only adds HfO₂ to HfO₂, which should shift nothing, yet its vacuum step lies 0.26 ± 0.05 V from that of the stack with no layer, for an unknown cause. So the zero of these shifts is unsure by about that much, and those from the blank were mostly more negative than the measured ones.", "threshold_shift_of_all_cells_V": {"mean": -0.308, "standard_error": 0.065, "cells": 126, "mean_from_the_stack_with_no_layer": -0.053}, "r2SCAN": {"vacuum_step_hafnia_less_silica_eV": -0.116, "slab_gap_eV": 3.755, "highest_filled_state_shares": {"O": 0.95, "Si": 0.0, "Hf": 0.05, "Zr": 0.0, "Ca": 0.0}, "lowest_empty_state_shares": {"O": 0.35, "Si": 0.02, "Hf": 0.05, "Zr": 0.57, "Ca": 0.0}, "threshold_shift_V": -1.472, "largest_force_left_eV_per_angstrom": 0.11, "dopants": {"Ca": {"effective_coordination_number": 5.51, "oxygen_bond_angstrom": 2.333, "share_of_its_oxygens_on_Si": 0.25, "share_of_its_oxygens_on_Hf": 0.58}, "Zr": {"effective_coordination_number": 5.47, "oxygen_bond_angstrom": 2.093, "share_of_its_oxygens_on_Si": 0.5, "share_of_its_oxygens_on_Hf": 0.46}}, "Si_O_Si_bridges": 41, "oxygens_on_one_Si": 14, "O_O_bonds": 0}, "structure_from_the_learned_potentials": {"cell_angstrom": [10.5, 10.5, 29.0], "elements": "O Si O O Si O O O O O O O Si Si O O Si Si O O Si O O O O O O Si Si O Si Si O Si Si Si O Si O O O Si Si O O O O O Si Si O O Si Si O O O O O O Si O O O O Si O O O O Si O O O O Hf O O Hf O O O O O O O Hf O O O O O O Hf O O O O Hf O O O Hf Hf O O Hf Hf O O O O O O O O Hf O Hf O Hf Hf O Hf O Hf O Hf O Hf Hf O Hf O O Hf O Hf Hf O O Hf O Hf O O Zr O Ca O O O O O Zr Zr O O O O O Zr Zr Zr Ca O", "tags": "1110101000100111000001001001111110110001010111110001001000010100101100101222221122111122212121221122121111222111111212221222212121112121222112111111111111111111111111", "positions_angstrom": [[2.192, 5.277, 9.946], [3.301, 6.672, 13.632], [10.218, 1.692, 11.059], [10.174, 3.996, 5.272], [4.043, 0.995, 16.466], [6.128, 1.006, 5.75], [5.579, 1.426, 10.242], [4.032, 7.667, 8.373], [0.287, 7.834, 7.588], [8.171, 8.088, 7.937], [3.104, 1.302, 11.6], [9.475, 1.37, 5.663], [5.433, 10.312, 6.644], [2.918, 3.927, 9.421], [9.926, 8.544, 9.916], [8.04, 0.762, 12.248], [9.619, 8.668, 8.338], [2.504, 10.096, 6.906], [2.319, 4.42, 5.65], [2.261, 8.677, 6.104], [0.765, 8.012, 6.043], [7.175, 7.013, 10.104], [1.303, 0.606, 6.533], [10.314, 9.224, 5.432], [8.609, 7.4, 12.592], [5.412, 8.695, 6.326], [7.575, 3.194, 5.574], [1.657, 5.414, 11.446], [4.763, 8.966, 12.161], [4.119, 3.525, 10.396], [7.213, 7.032, 11.758], [8.542, 1.807, 11.093], [10.124, 4.069, 9.86], [4.936, 7.294, 7.069], [4.417, 2.125, 11.161], [0.581, 2.981, 10.583], [6.409, 2.52, 7.876], [6.594, 1.3, 8.937], [6.242, 6.45, 7.516], [1.793, 2.734, 9.537], [8.523, 5.543, 8.496], [0.621, 8.129, 10.919], [10.264, 0.127, 6.317], [8.05, 1.314, 9.624], [1.102, 3.898, 11.887], [3.661, 8.113, 13.003], [6.845, 5.576, 12.324], [6.176, 8.208, 12.173], [9.132, 2.937, 5.98], [0.816, 5.0, 5.904], [6.099, 10.469, 8.127], [2.046, 8.039, 10.202], [6.217, 2.586, 6.251], [9.75, 4.507, 8.37], [0.507, 6.57, 11.524], [9.269, 3.171, 7.584], [0.504, 5.069, 7.502], [4.152, 6.164, 6.192], [0.719, 6.55, 5.34], [4.293, 9.162, 10.601], [3.755, 4.588, 6.423], [2.89, 5.695, 12.403], [2.544, 9.824, 8.498], [3.454, 4.271, 7.987], [0.493, 8.934, 12.295], [7.463, 6.754, 8.509], [4.962, 2.502, 12.683], [8.206, 3.274, 11.6], [3.888, 0.28, 6.503], [4.923, 3.544, 5.924], [3.287, 8.693, 9.413], [9.679, 10.195, 7.78], [4.94, 1.673, 15.188], [2.751, 2.391, 21.708], [0.025, 2.383, 21.903], [4.155, 7.632, 22.198], [2.783, 0.634, 23.659], [8.035, 0.635, 23.66], [0.152, 4.298, 18.349], [4.95, 10.293, 17.158], [0.019, 5.879, 21.907], [8.029, 4.134, 23.674], [2.845, 9.724, 18.626], [6.833, 3.961, 19.413], [4.096, 3.995, 19.85], [3.826, 5.636, 17.226], [9.402, 4.13, 22.198], [2.779, 4.131, 23.669], [0.344, 0.628, 23.718], [2.815, 0.488, 15.554], [2.742, 5.877, 21.711], [9.769, 7.192, 15.841], [7.992, 5.877, 21.713], [7.969, 5.722, 19.615], [8.002, 2.393, 21.713], [0.026, 9.378, 21.899], [7.169, 1.42, 17.96], [3.991, 7.799, 19.946], [1.493, 2.382, 23.291], [8.032, 7.63, 23.664], [1.902, 8.01, 17.005], [5.59, 7.637, 23.728], [0.791, 3.682, 14.337], [0.073, 8.822, 16.649], [6.979, 8.285, 16.049], [9.164, 0.708, 20.074], [4.155, 4.134, 22.198], [6.744, 2.385, 23.295], [5.271, 9.382, 21.906], [3.748, 2.109, 17.611], [9.315, 2.905, 17.816], [9.056, 5.728, 17.935], [0.921, 4.385, 16.286], [1.328, 2.949, 19.114], [6.777, 9.298, 18.874], [0.34, 7.631, 23.723], [5.224, 4.682, 18.255], [5.595, 0.634, 23.721], [9.407, 7.628, 22.195], [5.588, 4.134, 23.727], [8.746, 9.361, 19.472], [4.161, 0.636, 22.194], [2.78, 7.63, 23.666], [6.739, 5.883, 23.298], [5.276, 2.386, 21.905], [8.169, 2.377, 19.366], [5.268, 5.885, 21.912], [4.719, 9.548, 19.239], [2.749, 9.381, 21.71], [2.106, 6.054, 16.564], [2.022, 8.036, 19.104], [9.363, 4.208, 20.054], [1.492, 9.378, 23.29], [8.94, 9.725, 17.417], [8.001, 9.381, 21.711], [3.105, 2.341, 19.512], [0.338, 4.129, 23.724], [9.412, 0.63, 22.193], [6.742, 9.382, 23.292], [4.345, 0.77, 20.12], [0.224, 8.847, 18.879], [1.488, 5.878, 23.295], [6.512, 6.258, 18.235], [6.999, 10.111, 16.867], [10.194, 5.325, 13.684], [6.852, 3.121, 14.061], [3.186, 1.456, 13.722], [9.48, 2.926, 14.358], [10.103, 0.438, 13.336], [1.248, 1.802, 13.691], [5.792, 3.89, 16.53], [7.639, 5.28, 15.085], [4.953, 10.35, 13.01], [0.035, 9.322, 14.764], [10.29, 7.46, 13.704], [5.042, 3.984, 14.687], [1.917, 6.779, 14.525], [3.055, 3.449, 14.443], [8.894, 7.488, 20.114], [4.461, 5.918, 14.445], [7.508, 0.591, 15.147], [7.805, 6.581, 16.481], [6.495, 1.15, 13.557], [8.277, 4.474, 13.276], [7.894, 2.779, 16.119], [1.375, 6.015, 18.476]]}, "structure_after_r2SCAN": {"cell_angstrom": [10.5, 10.5, 29.0], "elements": "O Si O O Si O O O O O O O Si Si O O Si Si O O Si O O O O O O Si Si O Si Si O Si Si Si O Si O O O Si Si O O O O O Si Si O O Si Si O O O O O O Si O O O O Si O O O O Si O O O O Hf O O Hf O O O O O O O Hf O O O O O O Hf O O O O Hf O O O Hf Hf O O Hf Hf O O O O O O O O Hf O Hf O Hf Hf O Hf O Hf O Hf O Hf Hf O Hf O O Hf O Hf Hf O O Hf O Hf O O Zr O Ca O O O O O Zr Zr O O O O O Zr Zr Zr Ca O", "tags": "1110101000100111000001001001111110110001010111110001001000010100101100101222221122111122212121221122121111222111111212221222212121112121222112111111111111111111111111", "positions_angstrom": [[2.117, 5.223, 9.876], [3.307, 6.508, 13.548], [10.208, 1.61, 10.985], [10.174, 3.996, 5.272], [4.017, 0.687, 16.307], [6.128, 1.006, 5.75], [5.584, 1.419, 10.232], [4.032, 7.667, 8.373], [0.287, 7.834, 7.588], [8.171, 8.088, 7.937], [3.06, 1.199, 11.484], [9.475, 1.37, 5.663], [5.433, 10.312, 6.644], [2.869, 3.881, 9.384], [9.922, 8.525, 9.915], [8.013, 0.638, 12.155], [9.619, 8.668, 8.338], [2.504, 10.096, 6.906], [2.319, 4.42, 5.65], [2.261, 8.677, 6.104], [0.765, 8.012, 6.043], [7.176, 7.027, 10.088], [1.303, 0.606, 6.533], [10.314, 9.224, 5.432], [8.628, 7.427, 12.555], [5.412, 8.695, 6.326], [7.575, 3.194, 5.574], [1.617, 5.336, 11.386], [4.741, 8.849, 12.134], [4.05, 3.47, 10.378], [7.247, 7.011, 11.738], [8.541, 1.699, 11.038], [10.11, 4.04, 9.852], [4.936, 7.294, 7.069], [4.364, 2.062, 11.114], [0.558, 2.902, 10.517], [6.409, 2.52, 7.876], [6.594, 1.3, 8.937], [6.242, 6.45, 7.516], [1.75, 2.679, 9.439], [8.523, 5.543, 8.496], [0.623, 8.085, 10.902], [10.264, 0.127, 6.317], [8.065, 1.242, 9.558], [1.1, 3.8, 11.825], [3.663, 7.966, 12.962], [6.927, 5.529, 12.255], [6.176, 8.145, 12.173], [9.132, 2.937, 5.98], [0.816, 5.0, 5.904], [6.099, 10.469, 8.127], [2.026, 7.98, 10.151], [6.217, 2.586, 6.251], [9.75, 4.507, 8.37], [0.489, 6.511, 11.487], [9.269, 3.171, 7.584], [0.504, 5.069, 7.502], [4.152, 6.164, 6.192], [0.719, 6.55, 5.34], [4.282, 9.093, 10.587], [3.755, 4.588, 6.423], [2.898, 5.586, 12.282], [2.544, 9.824, 8.498], [3.454, 4.271, 7.987], [0.53, 8.867, 12.286], [7.463, 6.754, 8.509], [4.876, 2.388, 12.646], [8.162, 3.158, 11.523], [3.888, 0.28, 6.503], [4.923, 3.544, 5.924], [3.266, 8.671, 9.401], [9.679, 10.195, 7.78], [4.894, 1.455, 15.074], [2.76, 2.066, 21.531], [0.034, 2.057, 21.726], [4.164, 7.307, 22.021], [2.792, 0.308, 23.482], [8.044, 0.309, 23.483], [0.164, 3.999, 18.201], [4.955, 10.005, 16.977], [0.028, 5.554, 21.73], [8.038, 3.808, 23.497], [2.854, 9.41, 18.481], [6.856, 3.672, 19.218], [4.106, 3.676, 19.682], [3.828, 5.327, 17.029], [9.411, 3.804, 22.022], [2.788, 3.806, 23.492], [0.353, 0.302, 23.541], [2.805, 0.176, 15.372], [2.751, 5.551, 21.534], [9.814, 7.009, 15.756], [8.001, 5.552, 21.536], [7.992, 5.418, 19.453], [8.01, 2.068, 21.536], [0.034, 9.052, 21.722], [7.172, 1.15, 17.805], [4.019, 7.472, 19.761], [1.502, 2.056, 23.114], [8.04, 7.305, 23.487], [1.933, 7.726, 16.913], [5.599, 7.312, 23.551], [0.75, 3.508, 14.216], [0.145, 8.633, 16.587], [6.969, 8.056, 15.868], [9.176, 0.405, 19.903], [4.164, 3.808, 22.021], [6.752, 2.06, 23.118], [5.28, 9.056, 21.73], [3.674, 1.77, 17.452], [9.357, 2.578, 17.661], [9.071, 5.414, 17.776], [0.892, 4.147, 16.158], [1.335, 2.658, 18.974], [6.784, 9.024, 18.708], [0.349, 7.305, 23.546], [5.227, 4.45, 18.146], [5.604, 0.308, 23.544], [9.416, 7.303, 22.018], [5.597, 3.808, 23.55], [8.752, 9.056, 19.329], [4.17, 0.31, 22.018], [2.788, 7.305, 23.489], [6.748, 5.557, 23.122], [5.285, 2.061, 21.728], [8.194, 2.077, 19.214], [5.277, 5.56, 21.735], [4.735, 9.239, 19.07], [2.758, 9.055, 21.533], [2.094, 5.796, 16.446], [2.04, 7.734, 19.015], [9.374, 3.891, 19.888], [1.5, 9.052, 23.114], [8.933, 9.42, 17.282], [8.01, 9.055, 21.534], [3.103, 2.028, 19.362], [0.346, 3.804, 23.548], [9.421, 0.304, 22.016], [6.75, 9.057, 23.116], [4.358, 0.453, 19.944], [0.248, 8.592, 18.764], [1.496, 5.552, 23.118], [6.53, 6.02, 18.106], [7.013, 9.864, 16.716], [10.138, 5.172, 13.579], [6.795, 2.952, 13.973], [3.129, 1.262, 13.613], [9.443, 2.738, 14.237], [9.975, 0.324, 13.4], [1.199, 1.627, 13.592], [5.767, 3.6, 16.458], [7.615, 5.061, 15.038], [4.874, 10.248, 12.951], [0.029, 9.17, 14.717], [10.308, 7.343, 13.655], [4.965, 3.777, 14.652], [1.911, 6.578, 14.422], [2.985, 3.268, 14.372], [8.92, 7.176, 19.933], [4.466, 5.722, 14.325], [7.522, 0.394, 15.003], [7.838, 6.4, 16.38], [6.456, 1.006, 13.471], [8.24, 4.322, 13.217], [7.872, 2.591, 16.031], [1.386, 5.732, 18.357]]}, "run_times": ["melt and quench of 2 cells with the learned potential PET-MAD, 64 runs (166 atoms): 1,982 to 6,646 s each on 4 vCPUs (AMD EPYC, Intel Xeon).", "r²SCAN relaxation, 126 runs (166 atoms): 110 to 870 s each on 16 vCPUs (AMD EPYC, Intel Xeon).", "HSE06 single point, 4 runs (166 atoms): 451 to 991 s each on 16 vCPUs (AMD EPYC, Intel Xeon)."]}